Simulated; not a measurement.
{"formula": "Sr2ZnSe3", "space_group": "Pnma", "property": "band gap", "method": {"name": "HSE06, without phonons or spin–orbit coupling, but for the values that name the coupling", "program": "dft", "known_error": "In our tests on 150 semiconductors to which it gave 1 to 4 eV, HSE06 missed the measured gap by 0.3 eV on average, and was up to about 1 eV too narrow in ionic ones."}, "notes": ["In our tests on 16 gaps under 4 eV, HSE06 with the coupling was 0.2 eV narrower than measured on average, and it can be 1 eV narrower in an ionic crystal."], "structure": {"cell": {"a": 8.796, "b": 4.212, "c": 17.04}, "sites": [["Sr", "4c", 0.0777, 0.25, 0.2143], ["Sr", "4c", 0.2463, 0.25, 0.9592], ["Zn", "4c", 0.1312, 0.25, 0.6351], ["Se", "4c", 0.0066, 0.25, 0.4011], ["Se", "4c", 0.1858, 0.25, 0.7761], ["Se", "4c", 0.3786, 0.25, 0.5712]], "relaxed_in": "r²SCAN+rVV10", "starting_structure": "a calculated one from the Open Quantum Materials Database"}, "values": {"band_gap_eV": 2.89, "gap_type": "direct", "valence_top_at": "Γ", "conduction_bottom_at": "Γ", "least_direct_gap_eV": 2.89, "band_gap_with_spin_orbit_eV": 2.8}, "ground_state": {"method": "r²SCAN+rVV10", "program": "dft", "energy_above_hull_meV_per_atom": 39, "band_gap_eV": 2.42, "magnetic_order": "none"}, "notes_on_the_results": {"notes": ["The gap with spin–orbit coupling is HSE06's, less the 0.09 eV that the coupling takes from the gap in r²SCAN on this structure."]}, "run_times": {"this_property": ["HSE06 single point with band energies (24 atoms, 24 k-points, bands at 3 k-points): 42 s on 32 vCPUs (AMD EPYC).", "r²SCAN single point (24 atoms, 16 k-points): 19 s on 4 vCPUs (AMD EPYC).", "r²SCAN single point (24 atoms, 72 k-points): 14 s on 16 vCPUs (AMD EPYC).", "r²SCAN single point with band energies (24 atoms, 16 k-points, bands at 32 k-points): 21 s on 16 vCPUs (AMD EPYC).", "r²SCAN single point with band energies, 3 runs (24 atoms, 16 k-points): from 23 s (bands at 4 k-points) to 29 s (bands at 8 k-points) on 4 vCPUs (AMD EPYC), summing to 79 s.", "r²SCAN+SOC single point with band energies (24 atoms, 16 k-points, with a search for the band edges over many further k-points): 32 s on 16 vCPUs (AMD EPYC).", "Together these used 47 vCPU-minutes.", "Of these, the runs added for a study of the band edges with spin–orbit coupling (methods run: r²SCAN, r²SCAN+SOC) used 24 vCPU-minutes.", "A calculation may also rest on runs that weren't added for it."]}}